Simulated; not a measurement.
{"film": "amorphous In–Ga oxide (In:Ga = 2:1)", "defect": "one added H", "series": "Added H atoms in amorphous In–Ga oxide (In:Ga = 2:1), from site to site", "method": "Plane-wave PAW DFT in our DFT code, at the one k-point (¼, ¼, ¼) and at the film's own fixed lattice. r²SCAN found the structures, with the middle of a smooth cutoff at 330 eV in the searches and then at 540 eV. HSE06, DD-PBE0 and HISS are single points at those structures, at 510 eV. DD-PBE0 has 1/ε∞ = 0.259 of exact exchange, by the film's calculated ε∞, and HISS is a double range-separated hybrid. An even number of electrons was relaxed without spin, and then tested for a lower magnetic state in r²SCAN, but in the hybrids only at saddles with a narrow gap. \"HSE06, relaxed\" is no single point, but has each structure converged again in HSE06. At each charge DFT relaxed starting structures about the site, and for a full shell that stayed there a learned potential proposed more. The lowest form at the site was taken, which needn't be the lowest in the cell. Where hops were searched, it then settled, step by step, into any lower minimum that it reaches with its electrons kept, either over less than 0.2 eV or, if that minimum is no hop away, by a way no higher than its lowest hop. Values are for the settled form unless they say otherwise. H was searched throughout one sphere, of radius 3.5 Å about an O, so its forms lie at different places. At +1 it's a hydroxyl. At −1 it was searched as H⁻ on metal, and separately as a hydroxyl beside two electrons that metals trap within 4.2 Å of the H, and a level takes the lower of those in each method unless it says otherwise. That second search mostly began by drawing two metals together as the O between them made way. It had no learned potential, hops or settling, so how fast its form arises is unknown, and charge 0 wasn't started from it. A hop moves an O or H by over 1.5 Å to another site, or changes what an H is bonded to. It keeps any trapped electrons at every minimum and saddle on its way, and in r²SCAN has a barrier back of at least 0.15 eV. Its barrier is r²SCAN's highest saddle over the start, with no zero-point energy or correction for images. Where it has several, those within 0.1 eV of that one were tested too, and some lower ones, as where its prefactor is large. Its rate adds the waiting time over any of them that lengthens the wait by a quarter or more in some method. An untested one may still be the slowest. A rate is along that one way, and counts no time in any minimum but the start. A hop's end may fall further. A single hop may be undone, so these aren't the activation energies of diffusion. Climbing-image nudged elastic bands (NEBs) ran towards the likeliest neighbouring minima. A saddle was sought at each hump, and any that converged was relaxed down both sides, until saddles, or NEBs with no hump, joined the two ends, or a few rounds had run. The lowest hops found are given, with each sort of end in turn. Rates are from harmonic transition-state theory with quantum modes and no thermal expansion, times Skodje and Truhlar's tunnelling factor for a parabolic barrier. A prefactor is one saddle's rate divided by exp(−barrier/kT), so it includes the zero-point energy, which the barrier leaves out. Every method's rate has r²SCAN's prefactor, in which any other mode within 15 cm⁻¹ of zero counts as 15. The modes are the whole cell's, at the lower cutoff. Structures and charges are r²SCAN's. In, Ga and Zn count as bonded to O within 2.65, 2.35 and 2.5 Å, and to H within 2.45, 2.2 and 2.25. A bond to O is broken or made if it passes that by 0.15 Å on both sides. Coordinates are in Å from the O, the vacant site, the H or the middle of two H.", "film's_making": "The film is modelled by 8 cubic, periodic and stoichiometric cells of 180 atoms, with no surface and no hydrogen of their own. A learned potential cooled each from a melt, at 10 K/ps from 1,900 to 700 K, at no pressure. r²SCAN relaxed the cells to zero pressure, though a cube keeps a shear stress of about 1 GPa, and aged them: it put a vacancy (neutral, and +2) or a proton at each O, or a hydride beside each metal atom, relaxed, undid that and relaxed again, and kept any form that was over 0.04 eV lower with no O–O or metal–metal bond. A wider search can still find lower ones. A sputtered or ALD film isn't made so, and its structure may differ.", "known_errors": "At 34 sites r²SCAN's search was repeated with twice the effort and another seed. Of their 50 lowest barriers, 37 stayed within 0.05 eV. The rest moved by a median of 24%, and three several-fold, mostly as the defect began in another form. At the full cutoff and with opposite finite differences, 12 hops' r²SCAN prefactors moved by 0.08 of a decade (root mean square; 20%), but the harmonic approximation itself wasn't tested. Converged again in cells eight times as large, in r²SCAN at the lower cutoff, 61 barriers moved by 0.10 eV (root mean square; 12% of their mean), and most where the defect rearranges the film widely. Nine more had saddles whose filled level lay over r²SCAN's conduction edge or within 0.3 eV of it, and at least four of those ionised. Even with their electrons kept at the defect, the nine fell by 25% on average (17% in HSE06 at those structures), and two by over 75%. At the same structures, 31 r²SCAN barriers differed in VASP by 0.05 eV (root mean square; 6%). Against the RPA at the same structures, 36 barriers of defects with H were on average 12% lower in r²SCAN, and 7 to 8% in HSE06 and DD-PBE0, while HISS's scattered by 12%. For 24 of bare vacancies, the root mean square difference was 5% in HSE06 and DD-PBE0, 10% in r²SCAN and 14% in HISS. ", "lab_check": "We found no measurement of single hops in a film, or of H⁻'s, so only H⁺'s long-range diffusion was tested. For H⁺ in crystalline In₂O₃, HSE06's diffusivity at 450 °C was 6 times the measured one, within our bar of 30 times, but its activation energy was 44% (0.21 eV) too high, which misses our bar of 25%. In amorphous InGaZnO₄, HSE06's diffusivity (a geometric mean of eight cells) was off from four measured ones by a factor of 12 (from the logarithms' root mean square), within the bar of 30, being about 12 times too low at 100 °C and 19 times too high at 400. Its activation energy was 54% (0.44 eV) over the slope through those four, which misses the bar of 25%, and the other methods' were 46 to 68% over. The search was widened after the first comparison, in which HSE06 had a factor of 14 and 61%. The four are from one study, by way of a later paper's figure, of films rich in H whose ratio we took to be 1:1:1, and don't lie on one line: deuterium's slope up to 200 °C is 0.89 eV, and H's from 300 °C is 1.29. In crystalline ZnO, where we set no bar as measured slopes disagree, HSE06's diffusivity at 300 °C was about 85 times two measured ones, which traps may lower. Models of films' anneals and transistors' drift that were built on like calculations have missed their tests against measurements.", "cell": {"atoms": "In48 Ga24 O108", "side_Å": 13.25, "film's_density_g/cm³": 6.44}, "site": "cell 1, site 159, an O that was chosen at random, apart from its cell's others", "charges": [{"charge": "+1", "start": {"hydrogen_is": "a hydroxyl", "hydrogen": [{"nearest_O_Å": 1.016, "next_O_Å": 1.54, "between_those_O_Å": 2.55, "nearest_O's_metals": "Ga at 1.91 Å (4 O), Ga at 1.95 Å (5 O)", "Bader_charge_e": 0.64}]}, "search": "52 relaxations at neighbouring places, 58 NEBs and 67 saddles", "hops": [{"hop": "the proton moves to another O", "saddles_on_the_way": 2, "at_the_highest": "a rearrangement on the way", "H_moves_Å": [2.35], "film's_change": {"furthest_move": "Ga by 1.59 Å", "move_over_0.5_Å": "1 Ga, 1 In and 4 O", "bonds_broken": "3 In–O and 2 Ga–O", "bonds_made": "4 In–O and 1 Ga–O"}, "saddle": {"its_unstable_mode_moves_most": "Ga", "hydrogen": [{"nearest_O_Å": 0.992, "next_O_Å": 1.69, "between_those_O_Å": 2.62, "nearest_O's_metals": "Ga at 1.84 Å (4 O), Ga at 1.85 Å (3 O)", "Bader_charge_e": 0.63}], "atoms_within_3.5_Å_of_the_moving_H_xyz": "H 0.00 0.00 0.00; O -0.76 0.58 -0.26; O 1.49 -0.38 0.69; O -1.22 -1.56 0.99; Ga 0.01 2.23 -0.59; Ga -1.99 -0.48 -1.15; In 0.06 -0.48 2.41; O 1.12 1.39 -1.92; O -0.38 1.59 2.17; O -1.00 -1.68 -2.03; In 2.79 0.94 -0.43; O 1.53 2.64 0.38; In 0.43 -0.47 -3.09; Ga 2.70 -1.76 0.84", "imaginary_wavenumber_cm⁻¹": 129}, "end": {"hydrogen_is": "a hydroxyl", "hydrogen": [{"nearest_O_Å": 0.973, "next_O_Å": 2.48, "between_those_O_Å": 2.72, "nearest_O's_metals": "Ga at 1.93 Å (4 O), In at 2.29 Å (6 O), In at 2.32 Å (7 O)", "Bader_charge_e": 0.6}]}, "end_over_the_start_eV": {"r²SCAN": 0.87, "HSE06": 0.9, "DD-PBE0": 0.89, "HISS": 0.8, "HSE06, relaxed": 0.89}, "barrier_eV": {"r²SCAN": 1.17, "HSE06": 1.15, "DD-PBE0": 1.14, "HISS": 1.1, "HSE06, relaxed": 1.15}, "barrier's_range_across_methods": {"eV": 0.07, "percent_of_their_mean": 6}, "zero-point_change_eV": 0.0, "rates": {"100 °C": {"prefactor_THz": 60.0, "log10_of_the_rate_per_second": {"r²SCAN": -2.0, "HSE06": -1.7, "DD-PBE0": -1.6, "HISS": -1.1, "HSE06, relaxed": -1.8}, "range_in_decades": 0.9, "H's_rate_over_D's": 0.9}, "250 °C": {"prefactor_THz": 78.0, "log10_of_the_rate_per_second": {"r²SCAN": 2.6, "HSE06": 2.8, "DD-PBE0": 2.9, "HISS": 3.3, "HSE06, relaxed": 2.8}, "range_in_decades": 0.7, "H's_rate_over_D's": 0.9}, "400 °C": {"prefactor_THz": 90.0, "log10_of_the_rate_per_second": {"r²SCAN": 5.2, "HSE06": 5.4, "DD-PBE0": 5.4, "HISS": 5.7, "HSE06, relaxed": 5.3}, "range_in_decades": 0.5, "H's_rate_over_D's": 0.9}}}, {"hop": "the proton moves to another O", "saddles_on_the_way": 5, "H_moves_Å": [3.7], "film's_change": {"furthest_move": "In by 1.66 Å", "move_over_0.5_Å": "1 In, 2 Ga and 2 O", "bonds_broken": "2 In–O and 2 Ga–O", "bonds_made": "3 In–O and 2 Ga–O"}, "saddle": {"its_unstable_mode_moves_most": "H", "hydrogen": [{"nearest_O_Å": 1.193, "next_O_Å": 1.29, "between_those_O_Å": 2.48, "nearest_O's_metals": "In at 2.11 Å (4 O), Ga at 2.14 Å (5 O), In at 2.23 Å (5 O)", "Bader_charge_e": 0.61}], "atoms_within_3.5_Å_of_the_moving_H_xyz": "H 0.00 0.00 0.00; O -0.86 0.72 -0.42; O 1.03 -0.75 0.22; In -0.57 -0.49 -2.13; Ga 0.10 2.36 0.55; O 1.65 1.75 -0.35; O -0.92 -2.16 -0.76; Ga 2.64 0.29 0.14; Ga 0.88 -2.56 -0.29; O -1.46 -0.87 2.24; In 0.40 -0.11 2.81; Ga -1.84 -2.01 0.85; O -0.12 1.82 2.28; In -2.94 1.46 -0.14; O 1.22 -0.82 -2.97; O 2.54 -0.14 2.19", "imaginary_wavenumber_cm⁻¹": 1017}, "end": {"hydrogen_is": "a hydroxyl", "hydrogen": [{"nearest_O_Å": 0.98, "next_O_Å": 1.84, "between_those_O_Å": 2.78, "nearest_O's_metals": "In at 2.07 Å (5 O), In at 2.07 Å (5 O)", "Bader_charge_e": 0.61}]}, "end_over_the_start_eV": {"r²SCAN": 0.8, "HSE06": 0.87, "DD-PBE0": 0.87, "HISS": 0.88, "HSE06, relaxed": 0.87}, "barrier_eV": {"r²SCAN": 1.21, "HSE06": 1.33, "DD-PBE0": 1.34, "HISS": 1.45, "HSE06, relaxed": 1.33}, "barrier's_range_across_methods": {"eV": 0.24, "percent_of_their_mean": 18}, "zero-point_change_eV": -0.15, "other_saddles_that_slow_it": [{"over_r²SCAN's_highest_eV": {"r²SCAN": -0.04, "HSE06": -0.18, "DD-PBE0": -0.2, "HISS": -0.35}, "imaginary_wavenumber_cm⁻¹": 129, "zero-point_change_eV": 0.0, "prefactor_THz": {"100 °C": 60.0, "250 °C": 78.0, "400 °C": 90.0}}, {"over_r²SCAN's_highest_eV": {"r²SCAN": -0.22, "HSE06": -0.38, "DD-PBE0": -0.4, "HISS": -0.65}, "imaginary_wavenumber_cm⁻¹": 369, "zero-point_change_eV": 0.0, "prefactor_THz": {"100 °C": 44.0, "250 °C": 58.0, "400 °C": 70.0}}, {"over_r²SCAN's_highest_eV": {"r²SCAN": -0.26, "HSE06": -0.32, "DD-PBE0": -0.33, "HISS": -0.44}, "imaginary_wavenumber_cm⁻¹": 451, "zero-point_change_eV": -0.03, "prefactor_THz": {"100 °C": 33.0, "250 °C": 38.0, "400 °C": 43.0}}], "rates": {"100 °C": {"prefactor_THz": 6600.0, "log10_of_the_rate_per_second": {"r²SCAN": -2.0, "HSE06": -2.3, "DD-PBE0": -2.3, "HISS": -3.7, "HSE06, relaxed": -2.3}, "range_in_decades": 1.7, "H's_rate_over_D's": 1.0}, "250 °C": {"prefactor_THz": 1800.0, "log10_of_the_rate_per_second": {"r²SCAN": 2.6, "HSE06": 2.3, "DD-PBE0": 2.3, "HISS": 1.3, "HSE06, relaxed": 2.3}, "range_in_decades": 1.3, "H's_rate_over_D's": 1.1}, "400 °C": {"prefactor_THz": 980.0, "log10_of_the_rate_per_second": {"r²SCAN": 5.1, "HSE06": 4.8, "DD-PBE0": 4.8, "HISS": 4.1, "HSE06, relaxed": 4.8}, "range_in_decades": 0.9, "H's_rate_over_D's": 1.1}}, "notes": ["Its rates, and H's over D's (in r²SCAN), count the other saddles given too, while the barrier and the prefactor beside them are those of r²SCAN's highest alone. A height over it is from single points at both saddles, as the search left them, with spin tested only at a narrow gap. Relaxed HSE06 takes HSE06's."]}, {"hop": "the proton moves to another O", "saddles_on_the_way": 5, "H_moves_Å": [3.51], "film's_change": {"furthest_move": "Ga by 1.53 Å", "move_over_0.5_Å": "1 Ga, 1 In and 1 O", "bonds_broken": "2 In–O and 1 Ga–O", "bonds_made": "1 In–O and 1 Ga–O"}, "saddle": {"its_unstable_mode_moves_most": "H", "hydrogen": [{"nearest_O_Å": 1.202, "next_O_Å": 1.24, "between_those_O_Å": 2.32, "nearest_O's_metals": "Ga at 1.85 Å (4 O), Ga at 1.90 Å (5 O)", "Bader_charge_e": 0.59}], "atoms_within_3.5_Å_of_the_moving_H_xyz": "H 0.00 0.00 0.00; O 0.24 -1.10 0.42; O 0.44 1.15 -0.08; Ga 1.83 -0.06 0.54; O -2.17 0.75 -0.27; In -1.63 -0.62 -1.70; Ga -1.16 1.99 0.82; O 0.12 -1.11 -2.59; Ga -0.16 -2.86 0.00; O 1.50 -0.40 2.55; O 2.75 -0.74 -1.07; O -1.93 -2.34 -0.40; In -0.66 -0.35 3.14; O -1.23 1.53 2.59; In 0.44 2.82 -1.65", "imaginary_wavenumber_cm⁻¹": 1076}, "end": {"hydrogen_is": "a hydroxyl", "hydrogen": [{"nearest_O_Å": 0.986, "next_O_Å": 2.0, "between_those_O_Å": 2.98, "nearest_O's_metals": "Ga at 1.97 Å (5 O), Ga at 2.25 Å (5 O), In at 2.27 Å (6 O)", "Bader_charge_e": 0.58}]}, "end_over_the_start_eV": {"r²SCAN": 0.86, "HSE06": 0.9, "DD-PBE0": 0.89, "HISS": 0.87}, "barrier_eV": {"r²SCAN": 1.23, "HSE06": 1.29, "DD-PBE0": 1.3, "HISS": 1.34, "HSE06, relaxed": 1.3}, "barrier's_range_across_methods": {"eV": 0.11, "percent_of_their_mean": 9}, "zero-point_change_eV": -0.12, "other_saddles_that_slow_it": [{"over_r²SCAN's_highest_eV": {"r²SCAN": -0.06, "HSE06": -0.14, "DD-PBE0": -0.16, "HISS": -0.25}, "imaginary_wavenumber_cm⁻¹": 129, "zero-point_change_eV": 0.0, "prefactor_THz": {"100 °C": 60.0, "250 °C": 78.0, "400 °C": 90.0}}], "rates": {"100 °C": {"prefactor_THz": 1400.0, "log10_of_the_rate_per_second": {"r²SCAN": -2.1, "HSE06": -2.4, "DD-PBE0": -2.5, "HISS": -3.0, "HSE06, relaxed": -2.5}, "range_in_decades": 0.9, "H's_rate_over_D's": 1.7}, "250 °C": {"prefactor_THz": 410.0, "log10_of_the_rate_per_second": {"r²SCAN": 2.4, "HSE06": 2.1, "DD-PBE0": 2.1, "HISS": 1.7, "HSE06, relaxed": 2.0}, "range_in_decades": 0.7, "H's_rate_over_D's": 1.7}, "400 °C": {"prefactor_THz": 240.0, "log10_of_the_rate_per_second": {"r²SCAN": 4.9, "HSE06": 4.6, "DD-PBE0": 4.6, "HISS": 4.3, "HSE06, relaxed": 4.6}, "range_in_decades": 0.6, "H's_rate_over_D's": 1.6}}, "notes": ["At the end, relaxing in HSE06 led to another structure, with a move of 0.7 Å, so that has no value.", "Its rates, and H's over D's (in r²SCAN), count the other saddle given too, while the barrier and the prefactor beside them are those of r²SCAN's highest alone. A height over it is from single points at both saddles, as the search left them, with spin tested only at a narrow gap. Relaxed HSE06 takes HSE06's."]}], "notes": ["It also shifts to and from a neighbouring place, over less than 0.2 eV and with too low a barrier back to count as a hop."]}, {"charge": "−1", "start": {"hydrogen_is": "H on metal", "hydrogen": [{"nearest_O_Å": 2.463, "its_metals": "Ga at 1.54 Å (3 O)", "Bader_charge_e": -0.36}]}, "search": "43 relaxations at neighbouring places, 17 NEBs and 18 saddles", "ionising": "It can give electrons to the conduction band, as it becomes a hydroxyl. In r²SCAN the lowest such way found has its top 1.25 eV over the start. That is only an upper bound, and has no rate, since the band lies well over its true edge at this k-point.", "hops": [{"hop": "H moves among the metals", "saddles_on_the_way": 2, "H_moves_Å": [4.92], "film's_change": {"furthest_move": "In by 1.22 Å", "move_over_0.5_Å": "1 In, 6 O and 1 Ga", "bonds_broken": "5 In–O and 3 Ga–O", "bonds_made": "5 In–O and 2 Ga–O"}, "saddle": {"its_unstable_mode_moves_most": "H", "hydrogen": [{"nearest_O_Å": 2.168, "its_metals": "In at 1.80 Å (4 O)", "Bader_charge_e": -0.39}], "atoms_within_3.5_Å_of_the_moving_H_xyz": "H 0.00 0.00 0.00; In -0.05 -0.41 1.75; O -0.82 1.82 -0.85; Ga -1.05 -1.81 -0.95; O -0.38 -2.22 0.68; O -0.05 -0.92 -2.36; O 2.14 -0.33 1.68; O -0.96 1.46 2.15; Ga 1.77 -0.69 -2.08; Ga -1.48 2.49 0.69; O 2.15 1.09 -1.78; O -2.60 -0.84 -1.23; In -1.82 0.70 -2.40; In 0.71 2.66 -1.97; O 2.35 -2.23 -1.11", "imaginary_wavenumber_cm⁻¹": 105}, "end": {"hydrogen_is": "H on metal", "hydrogen": [{"nearest_O_Å": 2.317, "its_metals": "Ga at 1.59 Å (3 O), In at 2.08 Å (4 O)", "Bader_charge_e": -0.43}]}, "end_over_the_start_eV": {"r²SCAN": 0.18, "HSE06": 0.14, "DD-PBE0": 0.14, "HISS": 0.12, "HSE06, relaxed": 0.11}, "barrier_eV": {"r²SCAN": 1.0, "HSE06": 0.89, "DD-PBE0": 0.89, "HISS": 0.9, "HSE06, relaxed": 0.88}, "barrier's_range_across_methods": {"eV": 0.12, "percent_of_their_mean": 13}, "zero-point_change_eV": -0.04, "rates": {"100 °C": {"prefactor_THz": 31.0, "log10_of_the_rate_per_second": {"r²SCAN": 0.0, "HSE06": 1.5, "DD-PBE0": 1.4, "HISS": 1.3, "HSE06, relaxed": 1.6}, "range_in_decades": 1.6, "H's_rate_over_D's": 1.4}, "250 °C": {"prefactor_THz": 26.0, "log10_of_the_rate_per_second": {"r²SCAN": 3.8, "HSE06": 4.9, "DD-PBE0": 4.8, "HISS": 4.7, "HSE06, relaxed": 4.9}, "range_in_decades": 1.1, "H's_rate_over_D's": 1.3}, "400 °C": {"prefactor_THz": 23.0, "log10_of_the_rate_per_second": {"r²SCAN": 5.9, "HSE06": 6.7, "DD-PBE0": 6.7, "HISS": 6.6, "HSE06, relaxed": 6.7}, "range_in_decades": 0.9, "H's_rate_over_D's": 1.2}}}, {"hop": "H moves among the metals", "saddles_on_the_way": 2, "H_moves_Å": [3.01], "film's_change": {"furthest_move": "O by 1.36 Å", "move_over_0.5_Å": "7 O, 2 In and 1 Ga", "bonds_broken": "6 In–O and 2 Ga–O", "bonds_made": "4 In–O and 2 Ga–O"}, "saddle": {"its_unstable_mode_moves_most": "H", "hydrogen": [{"nearest_O_Å": 2.091, "its_metals": "Ga at 1.62 Å (4 O), Ga at 1.88 Å (4 O), In at 1.95 Å (5 O)", "Bader_charge_e": -0.5}], "atoms_within_3.5_Å_of_the_moving_H_xyz": "H 0.00 0.00 0.00; Ga 1.09 0.43 -1.12; Ga -1.62 0.94 -0.13; In 0.19 -0.88 1.73; O -1.75 -0.70 0.91; O 2.07 -0.65 0.26; O -0.66 1.20 -1.72; O 1.77 1.97 -0.27; O -1.41 2.15 1.26; O 1.05 0.83 2.59; O 1.83 -0.25 -2.64; In 0.52 2.81 1.83; In -2.32 -2.53 0.09; In 3.05 0.77 1.42", "imaginary_wavenumber_cm⁻¹": 366}, "end": {"hydrogen_is": "H on metal", "hydrogen": [{"nearest_O_Å": 2.336, "its_metals": "In at 1.89 Å (5 O), Ga at 1.97 Å (4 O)", "Bader_charge_e": -0.51}]}, "end_over_the_start_eV": {"r²SCAN": 0.83, "HSE06": 0.7, "DD-PBE0": 0.72, "HISS": 0.79, "HSE06, relaxed": 0.65}, "barrier_eV": {"r²SCAN": 1.24, "HSE06": 1.15, "DD-PBE0": 1.16, "HISS": 1.2, "HSE06, relaxed": 1.11}, "barrier's_range_across_methods": {"eV": 0.13, "percent_of_their_mean": 11}, "zero-point_change_eV": -0.01, "rates": {"100 °C": {"prefactor_THz": 40.0, "log10_of_the_rate_per_second": {"r²SCAN": -3.2, "HSE06": -1.9, "DD-PBE0": -2.1, "HISS": -2.6, "HSE06, relaxed": -1.4}, "range_in_decades": 1.8, "H's_rate_over_D's": 1.2}, "250 °C": {"prefactor_THz": 43.0, "log10_of_the_rate_per_second": {"r²SCAN": 1.7, "HSE06": 2.6, "DD-PBE0": 2.4, "HISS": 2.1, "HSE06, relaxed": 2.9}, "range_in_decades": 1.3, "H's_rate_over_D's": 1.3}, "400 °C": {"prefactor_THz": 45.0, "log10_of_the_rate_per_second": {"r²SCAN": 4.3, "HSE06": 5.0, "DD-PBE0": 4.9, "HISS": 4.7, "HSE06, relaxed": 5.3}, "range_in_decades": 1.0, "H's_rate_over_D's": 1.3}}}]}], "note_on_the_runs": "A run of rough relaxations has up to four, with the time of all and the steps of the longest.", "run_times": ["rough r²SCAN relaxations of a search, in our DFT code, 27 runs (181 atoms): 108 to 825 s each on 8 vCPUs (AMD EPYC).", "rough r²SCAN bands, with their saddles and descents, in our DFT code, 75 runs (181 atoms): 124 to 2,633 s each on 8 vCPUs (AMD EPYC, Intel Xeon).", "r²SCAN saddle search and single point, in our DFT code, 6 runs (181 atoms): 233 to 411 s each on 8 vCPUs (AMD EPYC, Intel Xeon).", "single points in HSE06, DD-PBE0, HISS, with the search for lower states, in our DFT code, 7 runs (181 atoms): 833 to 2,175 s each on 16 vCPUs (AMD EPYC, Intel Xeon).", "HSE06 saddle search and single point, in our DFT code, 3 runs (181 atoms): 32 to 35 s each on one H100.", "r²SCAN relaxation and single point, in our DFT code, 5 runs (181 atoms): 175 to 359 s each on 8 vCPUs (AMD EPYC, Intel Xeon).", "single points in HSE06, DD-PBE0, HISS, with the search for lower states, in our DFT code, 3 runs (181 atoms): 42 to 46 s each on one H100.", "HSE06 relaxation and single point, in our DFT code, 3 runs (181 atoms): 599 to 791 s each on 16 vCPUs (AMD EPYC, Intel Xeon).", "the whole cell's rough r²SCAN force constants, by finite differences, in our DFT code, 4 runs (181 atoms): 14,027 to 31,675 s each on 4 vCPUs (AMD EPYC, Intel Xeon).", "the whole cell's rough r²SCAN force constants, by finite differences, in our DFT code, 8 runs (181 atoms): 219 to 245 s each on one H100.", "HSE06 relaxation and single point, in our DFT code, 2 runs (181 atoms): 25 to 28 s each on one H100.", "HSE06 saddle search and single point, in our DFT code, 2 runs (181 atoms): 1,247 to 1,284 s each on 16 vCPUs (AMD EPYC).", "single points in r²SCAN, HSE06, DD-PBE0, HISS, with the search for lower states, in our DFT code, 9 runs (181 atoms): 41 to 54 s each on one H100."]}